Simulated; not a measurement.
{"material": "a (111) superlattice of rock-salt MgO and BeO, with 2 and 1 planes of cations in turn, stress-free", "wanted": "its permittivity, soft modes and gap, as a capacitor's dielectric", "series": ["a (hkl) superlattice of rock-salt MgO and BeO, with 2 and 1 planes of cations in turn, stress-free: the layers' plane changes", "a (111) superlattice of rock-salt MgO and BeO, stress-free: the number of planes of each changes", "a (111) superlattice of rock-salt MgO and another oxide, with 2 and 1 planes of cations in turn, stress-free: that oxide changes"], "method": "Plane-wave PAW DFT in VASP 6.6.1 (a patched build, r10), at 0 K and without spin, in a neutral periodic cell, Mg₈Be₄O₁₂. It has a cutoff of 600 eV, mostly the GW potentials, a correction for Pulay stress, and 9 k-points, moved a quarter of a step off Γ. The learned potential PET-MAD searched for distortions from 34 shaken starts, and PBEsol relaxed its lowest minimum. Each functional relaxed the atoms and the lattice itself, and went on downhill wherever a vibration at Γ was unstable, alone or with a strain, whose stiffness was taken from the learned potential. So only distortions with this cell's period were tried. PBEsol then relaxed the cell again from the lowest minimum of at least eight more searches, each four times as long as the first and from another seed. None ended in another form of this phase that was clearly lower. Lower forms may remain. Force constants are by central differences: along all 69 directions in PBEsol, and along the soft and polar ones (10 in r²SCAN+rVV10 and 12 in the LDA) in the others, with PBEsol's between the rest. Optical permittivities and Born charges are by perturbation theory, which VASP doesn't have for meta-GGAs. So each permittivity that is labelled r²SCAN+rVV10 has that functional's structure and forces, but PBEsol's optical part and Born charges on that structure. For fields of 1 MV/cm, the atoms are relaxed at fixed strain under the field's forces on their zero-field Born charges, with the symmetry that the field leaves. Gaps are on a finer mesh through Γ. A hybrid's is for the r²SCAN+rVV10 structure, as PBEsol's gap there plus the hybrid's change from it on a coarse mesh. The dielectric-dependent hybrid is PBE0 with its share of exact exchange set to 1 over PBEsol's mean optical permittivity there.", "definitions": "Permittivities are relative and at fixed strain, for one domain with classical ions at 0 K, and have no part from moving walls, hopping defects or carriers. a, b and c are the conventional axes of the ideal rock-salt structure, as this cell deforms them. Where it shears them, values along a, b and c are along the three perpendicular directions that lie nearest to them. A mean is a third of the trace. A numerical range is for every force constant being 0.1 eV/Å² stiffer or softer, and a permittivity is given as over a value where a direction that carries a dipole is too flat to resolve. The permittivity between two fields is the change in electric displacement over the change in field, each applied to the relaxed cell. An axis's soft mode is the lowest transverse vibration that gives at least a tenth of the ions' permittivity along it, or else the one that gives most. Where several give about a tenth, a slight change in the forces can change which that is. A negative frequency is an imaginary one. A polar distortion is one that allows a polarisation which the ions on their ideal sites wouldn't, and may be only a dopant's off-centring. Shifts are from the nearest ideal sites, less the anions' mean shift. Their polarisation has no part from the electrons, and includes that of the atoms that move around a dopant or vacancy, which isn't ferroelectricity. Space groups hold within 0.012 Å, and coordinations are Hoppe's effective ones. A cell's framework is the bonds of the cations on Mg's sites, up to 1.3 times each one's mean length. The cell counts as its phase while it keeps most of the ideal framework's bonds, gains few others, and keeps roughly its shape, so it may be tilted, distorted, or rebuilt around a dopant.", "known_errors": ["Against measurements, where the first method is judged by marks that were set beforehand. In these checks alone, a cell with any polar distortion counts as having a 1/ε of 0, since none of the measured crystals is ferroelectric.", "1/ε of rock-salt oxides at room temperature, in r²SCAN+rVV10, PBEsol and the LDA: 4 values are off by a mean 20%, 32% and 29%, or with signs −18%, −32% and −27% (mark 20%). That passes.", "1/ε between undoped oxides or their axes, in r²SCAN+rVV10, PBEsol and the LDA: 20 changes are off by 23%, 24% and 26% of their mean size (mark 50%); the sign is right in 20, 20 and 20 of 20 (mark 80%). That passes. Scored again afterwards, with each polar cell's own permittivity: 20 changes are off by 24%, 26% and 26% of their mean size; the sign is right in 20, 19 and 20 of 20.", "The permittivity in a field has no check against measurements for such oxides.", "Undoped oxides' soft modes at room temperature, in r²SCAN+rVV10, PBEsol and the LDA: 11 values are off by a mean 17%, 27% and 15%, or with signs −14%, −27% and −9% (mark 15%). That misses.", "Undoped oxides' lattice constants at room temperature, in r²SCAN+rVV10, PBEsol and the LDA: 12 values are off by a mean 0.2%, 0.3% and 1.2%, or with signs −0.2%, −0.3% and −1.2% (mark 0.5%). That passes.", "Undoped oxides' optical permittivity, which for the first method is PBEsol's on its structure, in r²SCAN+rVV10, PBEsol and the LDA: 7 values are off by a mean 15%, 16% and 15%, or with signs 15%, 16% and 15% (mark 10%). That misses.", "Undoped oxides' gaps, mostly optical ones, in HSE06, the dielectric-dependent hybrid, r²SCAN+rVV10, PBEsol and the LDA: 18 values are off by a mean 8%, 6%, 29%, 42% and 40%, or with signs −2.6%, 3.0%, −29%, −42% and −40% (mark 10%); 11 changes are off by 38%, 20%, 38%, 48% and 43% of their mean size (mark 50%); the sign is right in 10, 11, 10, 9 and 10 of 11 (mark 80%). That passes.", "No superlattice has a check against measurements.", "Measured films of about Mg₁₃Be₃O₁₆ have a permittivity of 18 (Lee and others), nearly twice MgO's, which this method misses: r²SCAN+rVV10 gives about 9.6, against MgO's 9.5.", "A finer k-mesh moved a soft mode's force constant by up to 0.1 eV/Å² in rutile, anatase and SrTiO₃, which is about 3% of a permittivity of 100, and 30% of one of 1,000. Equivalent axes can differ by as much. Four cases were repeated whole on finer meshes, which moved their gaps by under 1%.", "In the first 63 repeats in Quantum ESPRESSO, with other potentials, PBEsol's 1/ε differed by a median 3%. Soft crystals differed more: KTaO₃'s permittivity was about 330 here and 2,500 there, and BaO's 109 and 75.", "The learned potential slightly favours polar forms. Of the first 135 cells that were searched again from another seed, two ended lower, by 1 and 4 meV per formula unit. "], "doubts": ["Some of these results are doubtful; see the notes after them."], "static_permittivity_normal_to_the_layers": {"r²SCAN+rVV10": 9.36, "PBEsol": 9.83, "LDA": 9.74}, "static_permittivity_along_a_b_c": {"r²SCAN+rVV10": [9.06, 9.03, 9.03], "PBEsol": [9.45, 9.38, 9.31], "LDA": [9.3, 9.14, 9.14]}, "mean_static_permittivity": {"r²SCAN+rVV10": 9.04, "PBEsol": 9.38, "LDA": 9.19}, "principal_static_permittivities": {"r²SCAN+rVV10": [8.5, 9.18, 9.43], "PBEsol": [8.7, 9.49, 9.95], "LDA": [8.49, 9.25, 9.84]}, "optical_permittivity_along_a_b_c": {"PBEsol on the r²SCAN+rVV10 structure": [3.14, 3.12, 3.12], "PBEsol": [3.15, 3.13, 3.14], "LDA": [3.12, 3.1, 3.1]}, "normal to the layers": {"static_permittivity's_numerical_range": {"r²SCAN+rVV10": [9.26, 9.46], "PBEsol": [9.71, 9.95], "LDA": [9.62, 9.86]}, "permittivity_between_fields_of_±1_MV_per_cm": {"r²SCAN+rVV10": 9.35, "PBEsol": 9.83, "LDA": 9.74}, "polarisation_gained_in_each_field_uC_per_cm2": {"r²SCAN+rVV10": [0.74, 0.74], "PBEsol": [0.78, 0.78], "LDA": [0.77, 0.77]}, "energy_stored_in_each_field_J_per_cm3": {"r²SCAN+rVV10": [0.36, 0.38], "PBEsol": [0.39, 0.39], "LDA": [0.38, 0.39]}}, "soft_mode_along_a_b_c_per_cm": {"r²SCAN+rVV10": [323, 421, 421], "PBEsol": [309, 390, 401], "LDA": [301, 416, 416]}, "its_share_of_the_ions'_permittivity": {"r²SCAN+rVV10": [0.13, 0.15, 0.15], "PBEsol": [0.11, 0.2, 0.16], "LDA": [0.11, 0.21, 0.21]}, "the_cell's_lowest_and_highest_optical_vibration_per_cm": {"PBEsol": [101, 1123]}, "gap_eV": {"r²SCAN+rVV10": 5.03, "PBEsol": 4.05, "LDA": 4.38, "HSE06": 6.03, "dielectric-dependent hybrid": 7.48}, "dielectric-dependent_hybrid's_share_of_exact_exchange": 0.319, "space_group": {"r²SCAN+rVV10": "Pc, with a polar distortion", "PBEsol": "P1, with a polar distortion", "LDA": "Pc, with a polar distortion"}, "a_b_c_A": {"r²SCAN+rVV10": [4.19, 4.178, 4.178], "PBEsol": [4.211, 4.17, 4.244], "LDA": [4.161, 4.142, 4.142]}, "angles_deg": {"r²SCAN+rVV10": [92.7, 90.0, 90.0], "PBEsol": [92.7, 89.8, 90.2], "LDA": [92.5, 90.0, 90.0]}, "volume_per_formula_unit_A3": {"r²SCAN+rVV10": 18.27, "PBEsol": 18.61, "LDA": 17.83}, "mean_polar_shift_of_Mg_along_a_b_c_A": {"r²SCAN+rVV10": [0.093, 0.117, 0.117], "PBEsol": [0.094, 0.098, 0.151], "LDA": [0.089, 0.106, 0.106]}, "polarisation_of_the_ions'_shifts_by_formal_charges_uC_per_cm2": {"r²SCAN+rVV10": 45.9, "PBEsol": 45.9, "LDA": 45.1}, "what_explains_them_in_r²SCAN+rVV10": {"by_element": {"Mg": {"mean_bond_A": 2.056, "shortest_bond_A": 1.98, "coordination": 5.2, "largest_shift_A": 0.23, "mean_PBEsol_born_charge_along_a_b_c_e": [2.0, 1.99, 1.99]}, "Be": {"mean_bond_A": 1.565, "shortest_bond_A": 1.496, "coordination": 2.9, "largest_shift_A": 1.07, "mean_PBEsol_born_charge_along_a_b_c_e": [1.9, 1.68, 1.68]}, "O": {"largest_shift_A": 0.36, "mean_PBEsol_born_charge_along_a_b_c_e": [-1.97, -1.88, -1.88]}}, "framework's_bonds": {"ideal": 72, "lost": 12, "new": 0}, "valence_edge": {"over_the_mean_potential_at_the_oxygen_cores_eV": 121.8, "elements'_shares": {"O": 0.97}}, "conduction_edge": {"over_the_mean_potential_at_the_oxygen_cores_eV": 126.83, "elements'_shares": {"O": 0.53, "Mg": 0.33, "Be": 0.14}}}, "changes": {"from": "rock-salt MgO, stress-free", "1000 over the mean static permittivity": {"r²SCAN+rVV10": 5.0, "PBEsol": 7.5, "LDA": 2.5, "methods_agree_on_the_sign": "yes"}, "the gap, in eV": {"r²SCAN+rVV10": -0.72, "PBEsol": -0.6, "LDA": -0.66, "HSE06": -0.63, "dielectric-dependent hybrid": -0.63, "methods_agree_on_the_sign": "yes"}}, "r²SCAN+rVV10_structure": {"cell_A": [[4.189, 0.099, -4.175], [4.189, -4.175, 0.099], [-4.194, -4.081, -4.081]], "fractional_positions": {"Mg": "0.3093 0.8282 0.6504; 0.8093 0.3282 0.6504; 0.3282 0.3093 0.6504; 0.9936 0.4939 0.9909; 0.4936 0.9939 0.9909; 0.9939 0.9936 0.9909; 0.8282 0.8093 0.6504; 0.4939 0.4936 0.9909", "Be": "0.0650 0.3593 0.3172; 0.3593 0.5650 0.3172; 0.8593 0.0650 0.3172; 0.5650 0.8593 0.3172", "O": "0.9737 0.9941 0.5100; 0.1650 0.1542 0.8415; 0.6650 0.6542 0.8415; 0.1542 0.6650 0.8415; 0.6542 0.1650 0.8415; 0.2744 0.3893 0.1899; 0.4737 0.4941 0.5100; 0.4941 0.9737 0.5100; 0.9941 0.4737 0.5100; 0.7744 0.8893 0.1899; 0.8893 0.2744 0.1899; 0.3893 0.7744 0.1899"}}, "notes_on_the_results": {"doubts": ["From some starts the learned potential relaxed the rock-salt cell into another structure, which it put about 68 meV per formula unit lower, so that cell is probably only metastable.", "The rock-salt cell is far from the ideal phase, since no element of its cations has a mean coordination of over 5.2.", "The functionals end in different space groups, which adds to their differences."]}, "run_times": ["a search with the learned potential PET-MAD, 3 runs (8 to 24 atoms): 26 to 120 s each on 16 vCPUs (AMD EPYC).", "PBEsol relaxation in VASP, 8 runs (8 to 24 atoms): 9 to 306 s each on 16 vCPUs (AMD EPYC, Intel Xeon).", "PBEsol forces on displaced atoms in VASP, 5 runs (16 to 24 atoms): 86 to 1,189 s each on 16 vCPUs (AMD EPYC).", "r²SCAN+rVV10 relaxation in VASP, 3 runs (8 to 24 atoms): 57 to 439 s each on 16 vCPUs (AMD EPYC, Intel Xeon).", "PBEsol permittivity and Born charges by perturbation theory in VASP, 3 runs (16 to 24 atoms): 111 to 337 s each on 16 vCPUs (AMD EPYC, Intel Xeon).", "r²SCAN+rVV10 forces on displaced atoms in VASP, 3 runs (16 to 24 atoms): 359 to 699 s each on 16 vCPUs (AMD EPYC).", "r²SCAN+rVV10 relaxation under constant forces in VASP, 2 runs (24 atoms): 288 to 494 s each on 16 vCPUs (Intel Xeon).", "PBEsol relaxation under constant forces in VASP, 2 runs (24 atoms): 55 to 68 s each on 16 vCPUs (AMD EPYC, Intel Xeon).", "LDA relaxation in VASP, 3 runs (8 to 24 atoms): 5 to 234 s each on 16 vCPUs (AMD EPYC, Intel Xeon).", "LDA forces on displaced atoms in VASP, 3 runs (16 to 24 atoms): 42 to 296 s each on 16 vCPUs (AMD EPYC, Intel Xeon).", "LDA permittivity and Born charges by perturbation theory in VASP (24 atoms): 216 s on 16 vCPUs (AMD EPYC).", "LDA relaxation under constant forces in VASP, 2 runs (24 atoms): 47 to 84 s each on 16 vCPUs (AMD EPYC, Intel Xeon).", "a search with the learned potential PET-MAD, 8 runs (24 atoms): 109 to 155 s each on 32 vCPUs (AMD EPYC).", "r²SCAN+rVV10 levels on a fine mesh in VASP (24 atoms): 234 s on 16 vCPUs (AMD EPYC).", "PBEsol levels on a fine mesh in VASP, 4 runs (8 to 24 atoms): 25 to 123 s each on 16 vCPUs (AMD EPYC, Intel Xeon).", "LDA levels on a fine mesh in VASP (24 atoms): 144 s on 16 vCPUs (AMD EPYC).", "HSE06 single point in VASP, 3 runs (8 to 24 atoms): 30 to 196 s each on 32 vCPUs (AMD EPYC).", "dielectric-dependent hybrid single point in VASP (24 atoms): 139 s on 32 vCPUs (Intel Xeon).", "a relaxation with the learned potential PET-MAD (24 atoms): 54 s on 8 vCPUs (Intel Xeon)."]}